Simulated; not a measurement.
{"material": "amorphous Hf₅₃Zr₄₇ oxynitride with 13% N", "family": "amorphous high-κ oxides", "design": {"base": "Zr", "second": "Hf", "second_percent": 53, "third": null, "third_percent": 0, "fourth": null, "fourth_percent": 0, "nitrogen": 13}, "nominal_atomic_percent": {"Hf": 18.42, "N": 8.48, "O": 56.77, "Zr": 16.33}, "method": "One cell of this glass, which learned potentials quenched from the melt and DFT then relaxed. One cell's values scatter about the glass's. Springs kept the hot anions from pairing. So fast a quench leaves more disorder than a real glass has, and the composition may really crystallise or unmix. VASP then calculated the cells in r²SCAN+rVV10 at one k-point, without spin. A learned potential proposes how the ions follow a strain or a field, and directions in which it slides are pinned. That can leave one cell's modulus a fifth too high. The moduli are Voigt's averages, an upper bound. Neighbours are counted within 1.32 times the cation's usual distance to its three nearest anions, and their means are over the cations. The mean bond length averages each kind of bond's median. The formation energy is from the elements' crystals and molecules, with no correction. The electrons' responses are plain r²SCAN's. The spectrum is of independent electrons on a finer mesh, with the empty bands raised by HSE06's shift. Tauc's line is fitted where α is 30,000 to 200,000 per cm, and no gap is given where it ends well below the cells' lowest transitions. The index is at 633 nm, from ε∞ in a finite field, with that spectrum's dispersion.", "check_against_measurements": {"summary": "Against measurements on dense films and bulk glasses of oxides and oxynitrides, this method's mean error, and its root-mean-square error in a change, were: density 1% low and 5% (45 cases); Young's modulus 18% low and 21% (29 cases); index 1% high and 3% (34 cases); dielectric constant κ 3% low and 37% (76 cases); Tauc gap 13% low and 23% (31 cases, and 1 with no value). Over amorphous materials of all sorts, they were 1% high and 2% for 50 bond lengths, and 1% high and 13% for 53 coordination numbers. No formation energy or thermal conductivity was compared.", "properties": {"density": {"bar": "met", "least_change_taken_as_resolved": "12%"}, "Young's modulus": {"bar": "missed, with an error in a change of 21% (23% among films), against a bar of 11% and 64% for predicting no change", "least_change_taken_as_resolved": "26%"}, "refractive index": {"bar": "missed, with an error in a change of 4.1% among films, against a bar of 3.5% and 19% for predicting no change", "least_change_taken_as_resolved": "7%"}, "dielectric constant κ": {"bar": "missed, with an error in a change of 37% (45% among films), against a bar of 15% and 90% for predicting no change", "least_change_taken_as_resolved": "57%"}, "Tauc gap": {"bar": "missed, with an error in a change of 23%, against a bar of 9% and 39% for predicting no change", "least_change_taken_as_resolved": "26%"}, "mean bond length": {"bar": "missed, with an error in a change of 2.7% among films, against a bar of 2% and 22% for predicting no change", "least_change_taken_as_resolved": "4%"}, "mean coordination number": {"bar": "missed, with an error in a change of 13% (15% among films), against a bar of 10% and 69% for predicting no change", "least_change_taken_as_resolved": "17%"}}}, "known_limit": "In the comparison with measurements, five of nine films with much La or Zr had a calculated κ of 1.6 to 1.8 times the measured one, though two of LaLuO₃ had a third too little. So a rise in κ that comes from adding either may not be real.", "atoms_in_the_cell": {"Hf": 18, "N": 8, "O": 56, "Zr": 16}, "density_g_per_cm3": 7.542, "youngs_modulus_gpa": 145.139, "mean_coordination": 6.265, "mean_bond_length_angstrom": 2.124, "formation_energy_ev_per_atom": -3.39, "static_dielectric_constant": 20.346, "refractive_index": 2.236, "tauc_gap_ev": 3.664, "bulk_modulus_gpa": 121.009, "shear_modulus_gpa": 55.819, "electronic_dielectric_constant": 4.784, "hse06_gap_between_levels_at_gamma_ev": 3.913, "failures": [], "structure_from_the_learned_potential": {"cubic_cell_side_angstrom": 10.796, "positions_angstrom": {"Hf": [[6.959, 4.19, 7.273], [2.345, 1.693, 8.432], [4.513, 6.248, 9.368], [5.065, 8.933, 1.984], [1.119, 9.4, 7.427], [7.538, 2.511, 9.905], [0.604, 2.443, 4.063], [0.622, 6.8, 10.263], [7.926, 6.108, 10.054], [2.308, 4.037, 0.358], [9.705, 1.537, 6.902], [0.961, 4.881, 6.653], [3.87, 4.353, 6.256], [8.771, 7.589, 1.948], [10.183, 7.572, 4.979], [7.992, 9.009, 7.392], [4.226, 9.397, 6.982], [10.379, 3.606, 9.278]], "N": [[2.157, 1.257, 3.374], [1.312, 2.438, 10.045], [1.385, 3.591, 2.146], [2.433, 8.834, 6.059], [3.242, 9.191, 3.107], [1.999, 3.591, 5.077], [8.233, 4.391, 8.986], [4.293, 0.401, 5.966]], "O": [[5.217, 0.198, 2.268], [8.327, 3.181, 6.052], [7.048, 7.516, 0.751], [10.46, 1.831, 2.161], [10.156, 8.674, 6.692], [0.023, 3.181, 7.295], [3.843, 4.848, 1.645], [7.979, 3.302, 2.946], [5.13, 5.174, 7.765], [10.061, 1.072, 4.862], [2.696, 3.457, 7.621], [1.182, 7.384, 3.999], [9.23, 2.76, 0.275], [4.484, 7.452, 0.49], [2.733, 5.663, 9.969], [9.238, 1.832, 8.82], [6.657, 5.471, 3.295], [4.219, 8.055, 8.624], [5.951, 5.329, 10.463], [1.39, 8.254, 9.041], [2.852, 10.307, 8.418], [0.428, 5.386, 8.551], [6.184, 10.003, 7.579], [0.704, 0.616, 7.394], [9.547, 7.211, 9.933], [8.02, 8.538, 5.371], [7.144, 7.649, 8.794], [6.195, 2.528, 0.758], [5.53, 3.163, 6.085], [7.496, 0.567, 10.608], [8.773, 6.652, 3.793], [6.955, 8.764, 3.066], [1.976, 8.014, 0.649], [8.773, 9.363, 0.898], [5.028, 7.966, 5.66], [10.194, 4.121, 3.804], [8.622, 5.545, 1.173], [9.931, 9.07, 3.455], [4.907, 7.233, 3.111], [5.292, 9.782, 10.72], [4.176, 1.646, 9.224], [2.603, 6.048, 6.434], [10.697, 7.268, 1.534], [6.63, 2.283, 8.169], [0.419, 10.394, 1.226], [4.759, 2.368, 3.585], [3.443, 2.395, 1.037], [8.251, 0.144, 6.454], [10.201, 5.777, 5.823], [8.794, 9.78, 8.953], [0.278, 4.811, 0.151], [7.217, 5.709, 5.895], [8.174, 0.557, 2.538], [3.984, 5.262, 4.421], [2.952, 10.732, 0.415], [6.748, 0.778, 4.542]], "Zr": [[9.349, 0.53, 0.957], [6.117, 1.116, 6.466], [8.489, 10.425, 4.353], [3.827, 0.331, 3.943], [7.338, 9.287, 10.267], [9.995, 3.971, 1.764], [8.345, 4.604, 4.477], [4.762, 1.06, 0.18], [6.555, 7.215, 4.481], [1.173, 8.76, 2.333], [1.638, 1.321, 1.354], [3.148, 9.008, 10.13], [6.564, 1.926, 2.77], [5.523, 5.857, 1.641], [3.172, 7.4, 4.705], [3.217, 3.656, 3.298]]}}, "structure_relaxed_by_dft": {"cubic_cell_side_angstrom": 10.774, "positions_angstrom": {"Hf": [[6.93, 4.199, 7.26], [2.34, 1.68, 8.403], [4.509, 6.237, 9.36], [5.094, 8.904, 1.965], [1.123, 9.393, 7.418], [7.496, 2.556, 9.912], [0.603, 2.397, 4.063], [0.623, 6.792, 10.253], [7.912, 6.108, 10.037], [2.302, 4.032, 0.352], [9.657, 1.53, 6.909], [0.962, 4.868, 6.651], [3.855, 4.335, 6.237], [8.746, 7.599, 1.939], [10.164, 7.566, 4.966], [7.999, 8.984, 7.378], [4.23, 9.363, 6.972], [10.34, 3.61, 9.256]], "N": [[2.136, 1.208, 3.342], [1.311, 2.422, 10.026], [1.377, 3.583, 2.147], [2.431, 8.809, 6.049], [3.265, 9.146, 3.096], [2.018, 3.547, 5.07], [8.228, 4.395, 8.959], [4.286, 0.416, 5.972]], "O": [[5.219, 0.189, 2.255], [8.306, 3.162, 6.047], [7.005, 7.515, 0.765], [10.445, 1.82, 2.15], [10.138, 8.665, 6.683], [10.77, 3.176, 7.274], [3.824, 4.844, 1.63], [8.006, 3.292, 2.945], [5.122, 5.168, 7.746], [10.028, 1.041, 4.863], [2.661, 3.47, 7.612], [1.185, 7.371, 3.969], [9.196, 2.766, 0.278], [4.475, 7.41, 0.466], [2.717, 5.654, 9.929], [9.202, 1.828, 8.827], [6.656, 5.432, 3.312], [4.206, 8.027, 8.595], [5.955, 5.292, 10.438], [1.386, 8.243, 9.026], [2.855, 10.285, 8.396], [0.417, 5.383, 8.533], [6.172, 9.978, 7.6], [0.692, 0.625, 7.394], [9.527, 7.216, 9.905], [8.024, 8.502, 5.36], [7.123, 7.639, 8.778], [6.171, 2.559, 0.797], [5.521, 3.164, 6.072], [7.393, 0.59, 10.571], [8.766, 6.639, 3.779], [6.965, 8.762, 3.071], [1.986, 7.986, 0.657], [8.727, 9.364, 0.875], [5.021, 7.95, 5.644], [10.207, 4.104, 3.818], [8.598, 5.55, 1.164], [9.915, 9.051, 3.435], [4.936, 7.205, 3.087], [5.257, 9.746, 10.699], [4.167, 1.654, 9.219], [2.594, 6.03, 6.41], [10.672, 7.27, 1.517], [6.608, 2.3, 8.17], [0.398, 10.366, 1.168], [4.749, 2.355, 3.587], [3.436, 2.392, 1.051], [8.212, 0.131, 6.442], [10.176, 5.77, 5.81], [8.783, 9.791, 8.938], [0.288, 4.802, 0.154], [7.225, 5.708, 5.897], [8.162, 0.565, 2.518], [3.97, 5.258, 4.398], [2.949, 10.699, 0.419], [6.719, 0.77, 4.537]], "Zr": [[9.325, 0.544, 0.915], [6.114, 1.124, 6.481], [8.456, 10.401, 4.331], [3.823, 0.322, 3.942], [7.296, 9.289, 10.221], [9.986, 3.955, 1.778], [8.363, 4.599, 4.484], [4.774, 1.058, 0.193], [6.554, 7.185, 4.481], [1.175, 8.754, 2.324], [1.628, 1.304, 1.316], [3.142, 8.982, 10.11], [6.568, 1.932, 2.782], [5.534, 5.812, 1.64], [3.168, 7.378, 4.673], [3.211, 3.644, 3.282]]}}, "run_times": ["melt and quench on the learned potential PET-MAD-S 1.6, 6 runs (98 to 103 atoms): 3,964 to 7,772 s each on 4 vCPUs (AMD EPYC, Intel Xeon).", "r²SCAN+rVV10 relaxation in VASP, 6 runs (98 to 103 atoms): 253 to 868 s each on 16 vCPUs (AMD EPYC, Intel Xeon).", "r²SCAN response to a field in VASP, 4 runs (98 to 103 atoms): 1,109 to 1,360 s each on 16 vCPUs (AMD EPYC, Intel Xeon).", "r²SCAN+rVV10 force constants in VASP, 4 runs (98 to 103 atoms): 480 to 916 s each on 16 vCPUs (AMD EPYC, Intel Xeon).", "r²SCAN+rVV10 elastic constants in VASP, 6 runs (98 to 103 atoms): 768 to 1,756 s each on 16 vCPUs (AMD EPYC, Intel Xeon).", "HSE06 levels in VASP, 4 runs (98 to 103 atoms): 182 to 345 s each on 16 vCPUs (AMD EPYC, Intel Xeon).", "r²SCAN optical spectrum in VASP, 4 runs (98 to 103 atoms): 581 to 946 s each on 16 vCPUs (AMD EPYC)."]}